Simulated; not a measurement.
{"formula": "MnOCl", "space_group": "P2_1/m", "property": "magnetic ground state among collinear orders", "method": {"name": "r²SCAN+U+rVV10 (U = 1.7 eV on Mn)", "program": "dft", "known_error": "On oxides and halides with a U in our tests, it told rightly whether a magnet has a net moment or is an antiferromagnet in 158 of 184, missed measured ordered moments by 0.3 μB on average, and gave an order to 10 of 11 that really have none. Its competing phases and elements may have used any of our builds. Put on one zero, their energies agreed within 0.13 meV per atom in nine of ten, but about one magnetic run in fifty ended in another state."}, "notes": ["The moments are spins alone, and a site's is that within a sphere whose radius is about 0.4 of its atom's shortest bond.", "In our tests on oxides, the gap in r²SCAN with a U missed measured ones by 0.5 eV on average, and was about as often too wide as too narrow."], "caution": "Some of these results are doubtful; see the notes after them.", "structure": {"cell": {"a": 3.431, "b": 3.731, "c": 7.842, "beta": 97.02}, "sites": [["Mn", "2e", 0.2121, 0.25, 0.1187], ["O", "2e", 0.7736, 0.25, 0.9399], ["Cl", "2e", 0.7211, 0.25, 0.3317]], "relaxed_in": "r²SCAN+U+rVV10 (U = 1.7 eV on Mn)", "starting_structure": "a calculated one from the Alexandria database"}, "values": {"magnetic_order": "antiferromagnetic", "kind_of_order_is_decided_in_this_method": true, "net_moment_μB_per_formula_unit": 0.0, "site_moments_μB": {"Mn": [3.35, -3.35], "O": [0.04, -0.04], "Cl": [0.06, -0.06]}, "list_of_orders": [{"order": "spins opposed in all of the Mn–Mn pairs at 2.93 Å, none at 3.38 Å, all at 3.43 Å, none at 3.72 Å and all at 6.36 Å", "energy_meV_per_magnetic_atom": -26}, {"order": "the ground state's order (spins opposed in all of the Mn–Mn pairs at 2.93 Å, none at 3.38 Å, all at 3.43 Å, none at 3.72 Å and none at 6.36 Å)", "energy_meV_per_magnetic_atom": -26}, {"order": "spins opposed in all of the Mn–Mn pairs at 2.93 Å, all at 3.38 Å, none at 3.43 Å, none at 3.72 Å and all at 6.36 Å", "energy_meV_per_magnetic_atom": -23}, {"order": "spins opposed in all of the Mn–Mn pairs at 2.93 Å, all at 3.38 Å, none at 3.43 Å, none at 3.72 Å and none at 6.36 Å", "energy_meV_per_magnetic_atom": -23}, {"order": "parallel spins", "energy_meV_per_magnetic_atom": 0}, {"order": "spins opposed in half of the Mn–Mn pairs at 2.93 Å, half at 3.38 Å, all at 3.43 Å, all at 3.72 Å and half at 6.36 Å", "energy_meV_per_magnetic_atom": 14.2}]}, "ground_state": {"method": "r²SCAN+U+rVV10", "program": "dft", "energy_above_hull_meV_per_atom": 61}, "notes_on_the_results": {"notes": ["By their coarse meshes of k-points, the list's energies can be several meV off.", "An estimate puts this formula's other structure higher. It rests on a stored DFT result in the DFT code's r²SCAN+U, shifted by a fit to the scale of the DFT code's r²SCAN+U+rVV10. Only the shift depends on a structure that a learned potential relaxed.", "Spins are opposed in all of the Mn–Mn pairs at 2.90 Å and in half at 3.43 Å. The spins form alternating (102) layers, 2.4 Å apart. The pairs that O bridges at over 140° are Mn–O–Mn at 3.73 Å (152°), all parallel.", "This is the lowest state found from 16 collinear starts. The list's distances and energies, per Mn, are from rougher runs with fewer k-points, on the structure relaxed from parallel spins. With the two compared states relaxed and with the full k-points, this state lies 32 meV per Mn below parallel spins. The order that is lowest in the list has no final run to set against this one, so the pattern of the opposed spins is in doubt. The list leaves out further states, from −2.1 up. In the list, the state at 0 is a metal.", "The electrons with a U may settle in several states, and this is the lowest that a search found in this cell."]}}